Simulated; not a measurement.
{"formula": "CrBr3", "space_group": "R-3", "property": "the optical frequencies, with the atoms that move in each", "method": {"name": "lattice dynamics at Γ, starting from the crystal as relaxed in LDA", "program": "our DFT code", "run_in": "LDA", "as_run": ["Our DFT code calculated the vibrations at Γ by perturbation theory in LDA, for the relaxed crystal, in its magnetic order."], "in_general": "The harmonic frequencies at the zone centre of the primitive cell are calculated in the ground state's own method and magnetic order, for a metal or an insulator. They leave out the longitudinal shift, anharmonicity and the rest of the zone, so they can't show that a crystal is stable. Against 15 or more crystals' measurements, r²SCAN's and HSE06's highest frequency was typically 2 or 3% off, more if soft. Our DFT code gives the force constants, or VASP the forces on displaced atoms, from which our own scripts take them. The scripts impose the crystal's symmetry and the acoustic sum rule, and find the modes.", "caveats": ["It is sometimes given in P3, a subgroup of this structure's R-3."]}, "notes": ["Our DFT code calculated the vibrations at Γ by perturbation theory in LDA, for the relaxed crystal, in its magnetic order."], "values": {"lowest_optical_vibration_at_Γ_in_cm⁻¹": 73, "highest_vibration_at_Γ_without_the_longitudinal_shift_in_cm⁻¹": 305}, "structure": {"cell": {"a": 6.181, "c": 17.649}, "sites": [["Cr", "6c", 0, 0, 0.1663], ["Br", "18f", -0.0177, 0.3168, 0.0872]], "relaxed_in": "LDA", "starting_structure": "a measured one from the Crystallography Open Database"}, "notes_on_the_results": {"notes": ["Optical vibrations at Γ in cm⁻¹, each with the element that has the largest share of its kinetic energy: 73 (×2, 100% Br), 82 (97% Br), 104 (100% Br), 112 (×2, 96% Br), 118 (75% Br), 140 (×2, 84% Br), 152 (×2, 99% Br), 159 (×2, 100% Br), 184 (100% Br), 185 (100% Br), 246 (74% Cr), 261 (×2, 78% Cr), 284 (×2, 83% Cr), 305 (79% Cr). In a polar crystal these are the transverse frequencies.", "Each element's frequency in cm⁻¹, if one of its atoms moved in every primitive cell, all in step, with the other atoms held, as a root mean square over sites and directions: Cr 249 and Br 140. The root mean square of all the frequencies at Γ, with the three acoustic ones as zero, is 173 cm⁻¹."]}, "run_times": {"this_calculation": ["Our DFT code, LDA DFPT Γ-point phonons with their ground state (8 atoms, 5×5×5 k-mesh, spin-polarised): 30 s on 16 vCPUs (AMD EPYC)."]}}